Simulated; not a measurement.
{"formula": "Ba2V2Te2O11", "space_group": "P2_1/m", "property": "the gap and the moments in HISS, a hybrid with two range separations", "method": {"name": "a middle-range hybrid, starting from the crystal as relaxed in r²SCAN", "program": "dft", "run_in": "HISS", "in_general": "HISS has exact exchange only at middle range (Lucero et al., 2012). Spin–orbit coupling and zero-point motion are left out. Allowing for those, in our tests it usually beat HSE06 in main-group semiconductors above 1.5 eV (tetrahedral ones mostly within 0.3), copper and silver halides, and wide-gap ionic crystals, though there it stays too narrow. Narrower gaps were too wide, and transition-metal oxides' by up to 3 eV. The DFT code gives the levels and the moments, and our own scripts find the band edges among them.", "caveats": ["The authors of HISS fitted its three parameters partly to the band gaps of a small set of solids, and this crystal may have been among them."]}, "notes": ["The DFT code calculated the crystal as relaxed in r²SCAN, with no atom moved, in HISS, which has exact exchange only at middle range, on PBE: at most 36%, where two electrons are 0.8 Å apart, and none where they meet or are far apart."], "structure": {"cell": {"a": 7.525, "b": 7.684, "c": 9.629, "beta": 93.81}, "sites": [["Ba", "2e", 0.1313, 0.25, 0.3556], ["Ba", "2e", 0.8662, 0.25, 0.9275], ["V", "2e", 0.3887, 0.25, 0.0754], ["V", "2e", 0.6854, 0.25, 0.5131], ["Te", "4f", 0.289, 0.0359, 0.7382], ["O", "2e", 0.1959, 0.25, 0.6464], ["O", "2e", 0.3385, 0.25, 0.8896], ["O", "2e", 0.4846, 0.25, 0.4346], ["O", "2e", 0.6145, 0.25, 0.1175], ["O", "2e", 0.6787, 0.25, 0.6832], ["O", "4f", 0.082, 0.5195, 0.8195], ["O", "4f", 0.1949, 0.5676, 0.5507], ["O", "4f", 0.2957, 0.0751, 0.1422]], "relaxed_in": "r²SCAN", "starting_structure": "a measured one from the Crystallography Open Database"}, "values": {"band_gap_by_HISS_in_eV": 5.14, "excess_of_the_least_direct_gap_over_the_band_gap_by_HISS_in_eV": 0.04}, "notes_on_the_results": {"notes": ["Band gap (HISS): 5.14 eV, indirect, from the zone-boundary point k = (0.5, 0, 0) to the zone-boundary point k = (0.5, 0, −0.5). The least direct gap is 5.18 eV, at the zone-boundary point k = (0.5, 0, −0.5). r²SCAN's own gap is 3.55 eV, and its least direct gap is 3.57 eV. Here k is in the reciprocal axes of the conventional cell."]}, "run_times": {"this_calculation": ["HISS single point with band energies (34 atoms, 12 k-points, bands at 6 k-points): 4.6 min on 16 vCPUs (AMD EPYC)."]}}